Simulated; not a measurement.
{"formula": "Sc12Ni5In", "space_group": "Immm", "property": "orbital make-up of the electronic states", "method": {"name": "r²SCAN, with Löwdin's projections of the states", "program": "our DFT code", "known_error": "In our tests on 61 crystals, our DFT code and VASP agreed within 0.05 eV on a centre and 1 point on a share nine times in ten, but another choice of orbitals often changes a share by 10 to 60% of itself, and typically moves a centre by 0.1 eV, or by 0.3 for an early metal's d and 0.7 for a metal's p."}, "notes": ["Our DFT code projects the states on free atoms' orbitals, made orthogonal by Löwdin's method, and our own script averages over energy, so counts and shares are approximate.", "A shell's centre is the mean energy of the middle 80% of its filled states, over all its element's atoms, and its marks are the means around their 10% and 90% points. Its count includes its share of the bonds, so a formally empty shell has one too.", "Energies are from the Fermi level, and states are counted down to −12 eV, or −17 for Sc 3d, In 5s and In 5p. A shell may have gaps between its marks, so its centre is a mean and needn't be a level. Weight in a distant band can pull a mark far out, and the centre too.", "Densities of states are of both spins, and are converged to about 5%, except beside narrow peaks and in dips. Those at the Fermi level are averaged over about 0.1 eV, so beside a steep edge they take in its tail.", "The rest of the states lies in shells that aren't named, such as most elements' outer s, or in no orbital, as between the atoms. Most metals' empty p shells aren't projected on, so their neighbours' counts and shares take in part of that weight.", "The d shell of Sc is wide enough to take in part of the neighbours' states, so its weight in the filled states and at the Fermi level can be too high.", "These states are calculated without spin–orbit coupling, which would split In 5p."], "structure": {"cell": {"a": 8.739, "b": 8.793, "c": 9.226}, "sites": [["Sc", "8l", 0, 0.1953, 0.2204], ["Sc", "8m", 0.301, 0, 0.3235], ["Sc", "8n", 0.2852, 0.1832, 0], ["Ni", "2a", 0, 0, 0], ["Ni", "4g", 0, 0.356, 0], ["Ni", "4j", 0.5, 0, 0.1263], ["In", "2c", 0.5, 0.5, 0]], "relaxed_in": "r²SCAN", "starting_structure": "a calculated one from the Alexandria database"}, "values": {"filled_shells": {"Sc 3d": {"electrons_per_atom": 1.9, "centre_eV": -1.45, "lower_mark_eV": -3.2, "upper_mark_eV": -0.2}, "Ni 3d": {"electrons_per_atom": 8.9, "centre_eV": -2.3, "lower_mark_eV": -3.0, "upper_mark_eV": -1.4}, "In 5s": {"electrons_per_atom": 1.3, "centre_eV": -5.89, "lower_mark_eV": -6.7, "upper_mark_eV": -3.3}, "In 5p": {"electrons_per_atom": 3.1, "centre_eV": -1.84, "lower_mark_eV": -3.6, "upper_mark_eV": -0.5}}, "states_at_the_fermi_level_per_eV_per_atom": 0.93, "mean_states_per_eV_per_atom_in_ranges_from_the_fermi_level": {"−1.5 to 0 eV": 0.79, "−0.3 to 0 eV": 0.91, "0 to 0.3 eV": 0.88, "0 to 1.5 eV": 1.21}, "shares_at_the_fermi_level_percent": {"Sc 3d": 66, "Ni 3d": 12, "In 5p": 2, "the rest": 20}, "states_at_the_fermi_level_per_eV_per_atom_of_its_element": {"Sc 3d": 0.92, "Ni 3d": 0.4, "In 5s": 0.011, "In 5p": 0.37}}, "ground_state": {"method": "r²SCAN", "program": "our DFT code", "energy_above_hull_meV_per_atom": 0, "magnetic_order": "none"}, "notes_on_the_results": {"notes": ["Within 1.5 eV of the Fermi level the density of states, per eV and atom and averaged over about 0.1 eV, is highest (1.89) at +1.05 eV. Within 1.5 eV of the Fermi level it is lowest (0.49) at −1.10 eV."]}, "run_times": {"this_property": ["Our DFT code, r²SCAN single point with density of states (18 atoms, 6×6×6 k-mesh, 11×11×11 k-mesh for the density of states): 75 s on 16 vCPUs (AMD EPYC)."]}}